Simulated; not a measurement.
{"formula": "CaAg6Ga2", "space_group": "P4/mmm", "property": "relaxed structure and formation energy", "method": {"name": "r²SCAN", "program": "dft", "known_error": "On alloys and other crystals with few anions or none in our tests, it missed measured formation enthalpies by 0.05 eV per atom and volumes by 1.5% on average. Its competing phases and elements may have used any of our builds. Put on one zero, their energies agreed within 0.13 meV per atom in nine of ten, but about one magnetic run in fifty ended in another state."}, "notes": ["A learned potential took the relaxation's first steps, and DFT finished it. No distortion of lower symmetry was looked for, except any that an order of spins or orbitals brings, so the crystal may be unstable against one.", "The hull is built from a list of measured and predicted phases of these elements, in the same method. Most of those were relaxed by a learned potential and then loosely by DFT, which in a few left the potential's cell as it was.", "In our tests the cohesive energies of 22 transition metals missed by 0.4 eV per atom on average, and a compound carries its elements' errors in proportion.", "The states at the Fermi level are averaged over about 0.1 eV.", "A label such as Ag1 counts that element's sites, in the structure's order.", "The formation energy is relative to fcc Ca, fcc Ag and α-Ga.", "Our list of phases has no other structure of this formula, so none was compared."], "structure": {"cell": {"a": 4.247, "c": 9.457}, "sites": [["Ca", "1a", 0, 0, 0], ["Ag", "1b", 0, 0, 0.5], ["Ag", "1d", 0.5, 0.5, 0.5], ["Ag", "4i", 0, 0.5, 0.2915], ["Ga", "2h", 0.5, 0.5, 0.1312]], "relaxed_in": "r²SCAN", "before_relaxation": {"source": "a calculated one from the Alexandria database", "space_group": "P4/mmm", "cell": {"a": 4.273, "c": 9.637}, "sites": [["Ca", "1a", 0, 0, 0], ["Ag", "1b", 0, 0, 0.5], ["Ag", "1d", 0.5, 0.5, 0.5], ["Ag", "4i", 0, 0.5, 0.2903], ["Ga", "2h", 0.5, 0.5, 0.13]]}}, "values": {"formation_energy_eV_per_atom": -0.167, "energy_above_hull_meV_per_atom": 33, "cohesive_energy_eV_per_atom": 2.94, "band_gap_eV": 0.0, "states_at_fermi_level_per_eV_per_atom": 0.33, "unenhanced_sommerfeld_coefficient_mJ_per_K2_per_mol_of_atoms": 0.77, "density_g_per_cm3": 8.05, "volume_Å3_per_atom": 18.95, "magnetic_order": "none", "dimensions_of_bonding": 3, "is_polar": false, "nearest_neighbours_Å": {"Ga–Ga": 2.48, "Ag–Ga": 2.61, "Ag–Ag": 2.9, "Ca–Ga": 3.25}, "neighbours": {"Ca": "8 Ga at 3.25 Å and 8 Ag at 3.48 Å", "Ag1": "12 Ag (8 at 2.90 and 4 at 3.00 Å) [cuboctahedron]", "Ag2": "12 Ag (8 at 2.90 and 4 at 3.00 Å) [cuboctahedron]", "Ag3": "2 Ga at 2.61 Å (109° apart), 8 Ag (4 at 2.90 and 4 at 3.00 Å) and 2 Ca at 3.48 Å", "Ga": "1 Ga at 2.48 Å, 4 Ag at 2.61 Å and 4 Ca at 3.25 Å"}, "lowest_mixture_of_other_formulas": [{"formula": "Ag", "share_of_atoms": 0.667}, {"formula": "CaGa2", "space_group": "P6_3/mmc", "share_of_atoms": 0.333, "formation_energy_eV_per_atom": -0.601, "structure_is_from": "the Materials Project"}], "energy_above_that_mixture_meV_per_atom": 33}, "notes_on_the_results": {"notes": ["The relaxed crystal is itself among the listed phases, one from Alexandria.", "No lower state came from starting with parallel spins."]}, "run_times": {"relaxation_and_ground_state": ["The learned potential PET-MAD, first guess at the structure, which DFT may not use (9 atoms): 11 s on 4 vCPUs (Intel Xeon).", "r²SCAN single point, 5 runs (9 atoms): from 9 s (196 k-points, light settings) to 14 s (196 k-points, spin-polarised, light settings) on 4 vCPUs (AMD EPYC), summing to 60 s.", "r²SCAN relaxation (9 atoms, 216 k-points, 5 steps): 21 s on 4 vCPUs (AMD EPYC).", "r²SCAN single point with band energies (9 atoms, 294 k-points, bands at 144 k-points): 10 s on 16 vCPUs (AMD EPYC).", "Together these used 8.8 vCPU-minutes."]}}